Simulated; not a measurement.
{"formula": "CsHPo", "space_group": "Amm2", "property": "band gap", "method": {"name": "HSE06, without phonons or spin–orbit coupling, but for the values that name the coupling", "program": "dft", "known_error": "In our tests HSE06 closed several narrow gaps, of up to 0.3 eV, and an optical one of 0.75 eV. A zero can also be false where the real crystal has a lower symmetry."}, "notes": ["The calculation keeps the crystal's symmetry, so it could miss a gap that needs orbitals or charges to order, or atoms to pair.", "The remaining notes are on the crystal's structure and ground state.", "Rough estimates, from structures that learned potentials relaxed, put some other structures of this formula higher, and DFT didn't calculate them.", "Nearly all the compounds of Po from which the hull is built are copies of like elements' compounds, so a missing competing phase is likelier than usual."], "structure": {"cell": {"a": 6.47, "b": 6.247, "c": 10.772}, "sites": [["Cs", "2a", 0, 0, 0], ["Cs", "2b", 0.5, 0, 0.3315], ["H", "4d", 0, 0.0603, 0.3006], ["Po", "4c", 0.2501, 0, 0.6658]], "relaxed_in": "r²SCAN+rVV10", "starting_structure": "a guess, made by putting other elements into another crystal's structure, with its cell estimated from like compounds, by learned potentials and a fit to DFT's volumes"}, "values": {"band_gap_eV": 0.0, "band_gap_with_spin_orbit_eV": 0.0}, "ground_state": {"method": "r²SCAN+rVV10", "program": "dft", "energy_above_hull_meV_per_atom": 13, "band_gap_eV": 0.0, "band_gap_with_spin_orbit_eV": 0.0, "magnetic_order": "none"}, "notes_on_the_results": {"notes": ["When HSE06 is made self-consistent with spin–orbit coupling, there is still no gap."]}, "run_times": {"this_property": ["HSE06 single point with band energies (6 atoms, 105 k-points, bands at 13 k-points): 26 s on 16 vCPUs (AMD EPYC).", "r²SCAN+SOC single point with band energies (6 atoms, 135 k-points, with a search for the band edges over many further k-points): 95 s on 16 vCPUs (AMD EPYC).", "HSE06+SOC single point with band energies (6 atoms, 105 k-points, bands at 4 k-points): 17 min on 16 vCPUs (AMD EPYC).", "r²SCAN single point, 2 runs (6 atoms): 12 s (48 k-points) and 31 s (384 k-points) on 4 vCPUs (Intel Xeon).", "r²SCAN single point with band energies (6 atoms, 192 k-points, bands at 186 k-points): 24 s on 16 vCPUs (Intel Xeon).", "Together these used 5.1 vCPU-hours."]}}